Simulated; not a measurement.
{"formula": "Li3GaSiO5", "space_group": "Pna2_1", "property": "Bader charges", "method": {"name": "r²SCAN, with Bader's analysis of the density", "program": "our DFT code", "known_error": "In our tests on over 100 crystals, our DFT code's and VASP's mean charges of an element differed by 0.01 e in the median, and by about 0.3 e at most, in perchlorates, where our DFT code's match a calculation with all the electrons."}, "notes": ["Sites are numbered by element in the order of the structure's list, and are given only where an element's atoms differ by 0.05 e or more.", "A Bader charge is not an oxidation state: in a salt it's usually smaller, and in an alloy it also counts how the atoms share the space.", "Our own script averages the atoms' charges, and gives any maximum of the density on a bond between two like atoms of a non-metal or metalloid to those atoms.", "The remaining notes are on the crystal's structure and ground state.", "The gap in r²SCAN is typically 20 to 30% too narrow, by our tests."], "values": {"mean_charges_e": {"Li": 0.9, "Ga": 1.93, "Si": 3.3, "O": -1.58}, "charges_of_unlike_sites_e": {"O1": -1.69, "O2": -1.39, "O3": -1.57, "O4": -1.69, "O5": -1.58}, "mean_basin_volumes_Å3": {"Li": 3.0, "Ga": 8.5, "Si": 2.8, "O": 16.2}}, "structure": {"cell": {"a": 5.376, "b": 15.544, "c": 4.846}, "sites": [["Li", "4a", 0.1647, 0.0053, 0], ["Li", "4a", 0.167, 0.593, 0.0032], ["Li", "4a", 0.1776, 0.1952, 0.0035], ["Ga", "4a", 0.1684, 0.8009, 0.0049], ["Si", "4a", 0.1665, 0.4024, 0.9997], ["O", "4a", 0.119, 0.6015, 0.4017], ["O", "4a", 0.1597, 0.2034, 0.4076], ["O", "4a", 0.1821, 0.3949, 0.3427], ["O", "4a", 0.1838, 0.9859, 0.3994], ["O", "4a", 0.1867, 0.8132, 0.3876]], "relaxed_in": "r²SCAN", "starting_structure": "a calculated one from the Materials Project"}, "ground_state": {"method": "r²SCAN", "program": "our DFT code", "energy_above_hull_meV_per_atom": 0, "magnetic_order": "none"}, "run_times": {"this_property": ["Our DFT code, r²SCAN single point with Bader charges (40 atoms, 100 k-points): 26 s on 16 vCPUs (AMD EPYC)."]}}